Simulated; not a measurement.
{"formula": "MgAg3Ga2", "space_group": "Cmmm", "property": "Bader charges", "method": {"name": "r²SCAN, with Bader's analysis of the density", "program": "our DFT code", "known_error": "In our tests on over 100 crystals, our DFT code's and VASP's mean charges of an element differed by 0.01 e in the median, and by about 0.3 e at most, in perchlorates, where our DFT code's match a calculation with all the electrons."}, "notes": ["Sites are numbered by element in the order of the structure's list, and are given only where an element's atoms differ by 0.05 e or more.", "A Bader charge is not an oxidation state: in a salt it's usually smaller, and in an alloy it also counts how the atoms share the space.", "Our own script averages the atoms' charges, and gives any maximum of the density on a bond between two like atoms of a non-metal or metalloid to those atoms.", "Electrons between the atoms, as in an electride, count as an atom's unless the density has a maximum there."], "values": {"mean_charges_e": {"Mg": 1.59, "Ag": -0.44, "Ga": -0.13}, "charges_of_unlike_sites_e": {"Ag1": -0.56, "Ag2": -0.38}, "mean_basin_volumes_Å3": {"Mg": 6.1, "Ag": 20.3, "Ga": 18.1}}, "structure": {"cell": {"a": 4.065, "b": 12.302, "c": 4.123}, "sites": [["Mg", "2a", 0, 0, 0], ["Ag", "2c", 0.5, 0, 0.5], ["Ag", "4j", 0, 0.1658, 0.5], ["Ga", "4i", 0, 0.3272, 0]], "relaxed_in": "r²SCAN", "starting_structure": "a calculated one from the Alexandria database"}, "ground_state": {"method": "r²SCAN", "program": "our DFT code", "energy_above_hull_meV_per_atom": 43, "magnetic_order": "none"}, "run_times": {"this_property": ["Our DFT code, r²SCAN single point with Bader charges (6 atoms, 864 k-points): 24 s on 4 vCPUs (AMD EPYC)."]}}